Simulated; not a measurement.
{"step": "cyclo[CCH2CHCHCHCH2CH2CH]* → cyclo[CCHCH2CH2CHCHCHCH]* + H*", "face": "IrSi(011)", "about": "Part of a network of reactions for the thermal atomic layer deposition of IrSi on itself. The slab was cut from the crystal at rev-vdW-DF2's lattice (a = 5.556, b = 3.295, c = 6.265 Å), and is 7.4 Å thick, with its lowest 50% of atoms held and Si outermost. In rev-vdW-DF2 it had the lowest surface energy, by only 1 to 3%, of 38 endings of 9 low-index faces that aren't polar, each in its smallest cell, at chemical potentials midway between those of the film's equilibria with its two neighbouring solids. In rev-vdW-DF2's tests of this slab with Cl, CO and an adatom, a finer k-mesh than the energies' moved an energy of adsorption by up to 0.03 eV (1.6%), and more held layers by 0.07 eV (4.1%), where the percentages are of those energies' mean size.", "method": "Plane-wave PAW DFT in our DFT code. rev-vdW-DF2 made the structures and vibrations, from starts that learned potentials proposed, and r²SCAN+rVV10, optB88-vdW and RPBE are single points on those structures. optB88-vdW is close kin to rev-vdW-DF2, so their agreement shows little, and RPBE has no dispersion, so it binds large fragments too weakly. A star marks what is adsorbed. Each fragment is alone in its cell on a clean face, where a film that grows is crowded and rough. Energies are electronic, with no zero-point energy unless they say so. The slab is Ir48Si48, with its lowest 48 atoms held, in a cell of 1.57 nm² by 25 Å, with a dipole correction. Its k-mesh is 2×2 shifted for structures and 2×2 shifted for energies, which are extrapolated from a Gaussian smearing of 0.2 eV. Each energy had a search for lower electronic states. rev-vdW-DF2's also tested for a magnet, and the other methods have spin only where it found one. Wavenumbers are with the slab held still, so by the reduced mass the stretch of a bond to one of its atoms is too low, by up to about half where that atom is much the lighter. Reactants and products are each at their lowest found, and apart, from runs that aren't among those timed here. Atoms count as bonded within 1.22 times the sum of their covalent radii plus 0.1 Å, and hollows of different stacking aren't told apart.", "search": "The learned potential PET-MAD began 18 scans and 40 guesses with the bonds half made, and refined the lowest, which it also tried at 24 other places. Another learned potential climbed from 32 copies of the lowest tops. DFT tried 2 of the lowest paths, and a lower one may exist. Moves between sites and conformers are taken to be faster than the step. One calculator jumped between all these structures, which is the likely cause of any warning on its trajectory's energy.", "known_errors": ["Against 15 barriers of small molecules on Ru, Rh, Ir and NiAl, derived from measurements (three are those of functionals that match molecular beams, one of them RPBE), the mean absolute error was 0.41 eV (46% of the mean size) in rev-vdW-DF2, 0.50 (55%) in r²SCAN+rVV10, 0.35 (39%) in optB88-vdW and 0.16 (18%) in RPBE. On average rev-vdW-DF2 put the 7 from the gas 0.56 eV (77%) too low, the 5 splittings on the surface 0.29 eV (31%) too low and the 3 recombinations 0.28 eV (22%) too high. In rev-vdW-DF2, 29 differences between them of over 0.2 eV (0.87 on average) were 58% off, and 86% had the right sign. So rev-vdW-DF2 missed our pass mark (0.2 eV and 25%, with differences under 50% off and 85% right in sign). RPBE met it. Trends between faces are barely tested. No measured case had a halogen, a precursor or a large ligand, or was on Mo or a silicide.", "A random 162 steps were searched again on PET-MAD alone, about three times as hard and from another seed. In rev-vdW-DF2 its top was over 0.1 eV lower (about 14% of a typical barrier) in 24, and that much higher in 11. Only 10 of the lower ones were converged saddles that lead to the products, and those were at most 0.5 eV lower.", "As a test of the program alone, VASP made r²SCAN+rVV10 single points on the same structures for 1099 steps of smaller fragments without spin. Its barriers differed from our DFT code's by a mean 0.004 eV (0.6% of their mean size), and by at most 0.03."], "outcome": "The top is a saddle that was converged on DFT's forces, with a negative curvature along its mode. DFT relaxations from its two sides gave the structures before and after it. Those could stop at 0.05 eV/Å, so either may be a shelf and no true minimum.", "top_above_the_reactants_eV": {"rev-vdW-DF2": 0.58, "r²SCAN+rVV10": 0.58, "optB88-vdW": 0.57, "RPBE": 0.53, "range": "0.05 eV, 9% of their mean size (0.01 eV without RPBE)"}, "reaction_energy_eV": {"rev-vdW-DF2": -0.03, "r²SCAN+rVV10": -0.09, "optB88-vdW": 0.19, "RPBE": 0.31, "range": "0.40 eV, 258% of their mean size (0.28 eV without RPBE)", "signs": "differ"}, "rates": {"about": "By transition-state theory, at kT/h over the highest in free energy of the top and the two sides, with no tunnelling, diffusion or count of equivalent paths. Where two fragments meet, a constant is per site, and is to be multiplied by both coverages. The adsorbate's atoms vibrate harmonically on a rigid slab, with imaginary modes and those under 50 cm⁻¹ raised to that, which understates the entropy of what is loosely bound.", "°C": [200, 300, 400], "forward": {"rev-vdW-DF2_zero_point_change_to_the_top_eV": -0.18, "rev-vdW-DF2_prefactor_over_the_top_at_300_°C_per_s": "9.0e+12", "log10_rate_constant_per_s": {"rev-vdW-DF2": [8.5, 9.4, 10.0], "r²SCAN+rVV10": [8.6, 9.4, 10.0], "optB88-vdW": [8.7, 9.5, 10.1], "RPBE": [9.1, 9.8, 10.3], "range": [0.6, 0.4, 0.3], "range_without_RPBE": [0.2, 0.1, 0.1]}}, "backward": {"rev-vdW-DF2_zero_point_change_to_the_top_eV": -0.04, "rev-vdW-DF2_prefactor_over_the_top_at_300_°C_per_s": "6.9e+13", "log10_rate_constant_per_s": {"rev-vdW-DF2": [7.6, 8.8, 9.6], "r²SCAN+rVV10": [7.0, 8.2, 9.1], "optB88-vdW": [10.1, 10.8, 11.3], "RPBE": [11.8, 12.2, 12.5], "range": [4.8, 4.0, 3.4], "range_without_RPBE": [3.1, 2.6, 2.2]}}}, "in_rev-vdW-DF2": {"apart": {"cyclo[CCH2CHCHCHCH2CH2CH]*": "C to 1 Si (×2); C to 1 Ir", "cyclo[CCHCH2CH2CHCHCHCH]*": "C to 2 Ir; C to 1 Ir (×3); C to 1 Si (×2)", "H*": "H to 1 Ir"}, "along_the_path": {"before": {"eV_against_the_top_on_the_structures_mesh": -0.54, "parting_C16–H17_Å": 1.11, "bonded": "C to 1 Si (×2)"}, "top": {"eV_against_the_top_on_the_structures_mesh": 0.0, "parting_C16–H17_Å": 1.64, "bonded": "C to 1 Si (×2); H to 1 Ir"}, "after": {"eV_against_the_top_on_the_structures_mesh": -0.1, "parting_C16–H17_Å": 2.28, "bonded": "C to 1 Si (×2); H to 1 Ir"}}, "at_the_top": {"bonds_to_the_slab_Å": {"C1–Si(s)": [1.9], "C10–Si(s)": [1.98], "H17–Ir(s)": [1.68]}, "own_bonds_Å": {"C1–C2": 1.36, "C2–C4": 1.49, "C4–C7": 1.54, "C7–C10": 1.56, "C10–C12": 1.49, "C12–C14": 1.37, "C1–C16": 1.45, "C14–C16": 1.44}, "bader_charge_e": -1.04, "bader_charges_e": {"C1": -0.63, "C2": -0.04, "C4": 0.05, "C7": 0.05, "C10": -0.55, "C12": -0.02, "C14": -0.01, "C16": -0.05}, "work_function_eV": {"clean": 4.95, "with_it": 4.4}, "d_band_centre_of_the_bonded_atoms_when_clean_eV": -2.08, "largest_move_of_a_slab_atom_Å": 0.21, "wavenumbers_cm-1": "337i 62 94 128 185 188 235 286 305 351 402 448 468 508 532 674 704 736 802 819 835 844 872 887 939 941 1015 1023 1044 1117 1143 1171 1188 1235 1256 1292 1312 1326 1376 1388 1424 1430 1442 1527 1584 2915 2936 2942 2957 2984 3002 3005 3032 3053", "structure_Å": "C1 0.00 0.00 1.94; C2 -1.02 0.76 2.42; H3 -2.01 0.61 1.98; C4 -0.89 1.85 3.44; H5 -1.86 2.02 3.93; H6 -0.16 1.58 4.21; C7 -0.46 3.18 2.78; H8 -0.47 3.96 3.56; H9 -1.21 3.47 2.02; C10 0.96 3.17 2.14; H11 1.27 4.23 2.10; C12 2.00 2.42 2.88; H13 2.78 3.02 3.35; C14 2.15 1.06 2.99; H15 3.05 0.71 3.51; C16 1.40 0.04 2.32; H17 1.94 0.36 0.81; H18 1.88 -0.95 2.32; Si(s) -0.25 -0.64 0.17; Si(s) 1.05 2.79 0.20; Ir(s) 1.72 0.57 -0.84"}}, "run_times": ["a search for a fragment's poses with the learned potential PET-MAD (114 atoms): 865 s on 16 vCPUs (Intel Xeon).", "a search for a step's saddles with the learned potential PET-MAD (114 atoms): 1,432 s on 16 vCPUs (Intel Xeon).", "rev-vdW-DF2 search for a saddle and its ends in our DFT code, with the learned potential PET-MAD choosing the steps (114 atoms): 1,017 s on 16 vCPUs (AMD EPYC).", "rev-vdW-DF2 relaxation of a slab in our DFT code (96 atoms): 55 s on 16 vCPUs (AMD EPYC).", "rev-vdW-DF2 single point on a slab in our DFT code, with a search for lower electronic states, 3 runs (96 to 114 atoms): 29 to 374 s each on 16 vCPUs (AMD EPYC).", "r²SCAN+rVV10 single point on a slab in our DFT code, with a search for lower electronic states, 2 runs (96 to 114 atoms): 116 to 182 s each on 16 vCPUs (AMD EPYC).", "optB88-vdW single point on a slab in our DFT code, with a search for lower electronic states, 2 runs (96 to 114 atoms): 31 to 60 s each on 16 vCPUs (AMD EPYC).", "RPBE single point on a slab in our DFT code, with a search for lower electronic states, 2 runs (96 to 114 atoms): 21 to 32 s each on 16 vCPUs (AMD EPYC).", "searches for saddles and their ends with a learned potential, and not DFT (114 atoms): 22 s on one shared H100.", "rev-vdW-DF2 force constants of an adsorbate by finite differences in our DFT code, 3 runs (114 atoms): 873 to 1,095 s each on 16 vCPUs (AMD EPYC, Intel Xeon)."]}